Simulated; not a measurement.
{"material": "amorphous SiO₂/largely crystalline HfO₂ with an oxide layer of 50% Dy and 50% Pr", "family": "dipole layers between amorphous silica and largely crystalline hafnia", "design": {"dopant": "Pr", "codopant": "Dy", "share": 50}, "added_cations_1e14_per_cm2": {"Dy": 3.63, "Pr": 3.63}, "method": "Learned potentials made this structure. NEP89 quenched the two films, and PET-MAD relaxed them, and then, with every mass set to 25 u, melted the middle of the stack at 5000 K, held it at 3200 K for 4.5 ps, cooled it to 1400 K in 9 ps and then to 100 K, and relaxed it. r²SCAN in our DFT code at 500 eV (PAW, Γ point, dipole correction) then relaxed it for up to 12 steps, towards 0.12 eV/Å. Atoms tagged 0 stayed where the potentials put them, and those tagged 2 moved as one body. The undoped stacks' and crystalline oxides' values were calculated beforehand in our DFT code, with the same PAW files. A threshold shift is the vacuum step of a blank, which is the same stack with a layer of HfO₂, less this stack's. The learned potential is poor for open 4f shells, so it melted Y in place of Dy, and only the DFT relaxation tells the two apart. There Dy is trivalent, with its 4f electrons held in the core, so their levels are left out of the gap. The learned potential is poor for open 4f shells, so it melted La in place of Pr, and only the DFT relaxation tells the two apart. There Pr is trivalent, with its 4f electrons held in the core, so their levels are left out of the gap.", "check_against_measurements": "This method missed its check: for six elements, differences between mean shifts were 0.32 V off, where 0.25 was allowed and predicting no change gives 0.44. That supports a large change's direction, and not its size. The other quantities are unchecked. Measured with Dy alone, in other stacks: about −0.25 V from a 1 nm cap, of which an unknown share reached the interface (Van Elshocht et al., Journal of Vacuum Science and Technology B 27, 209, 2009). No measured shift was compared for Pr.", "limits": "There is no silicon channel, gate metal or fixed charge, and the layer was put at the interface by hand. The potentials have no explicit long-range electrostatics. PET-MAD's energies favour large dipoles more than r²SCAN's do, so it probably exaggerates differences between layers. The slab's free faces can set its gap. The melt's height is fixed by an assumed volume for each oxide, which the added thickness mostly repeats.", "note": "This is one small glass. Its step scatters from glass to glass by 0.6 to 1.2 V, depending on the layer, so only the mean of many is a prediction. A state's shares are as our DFT code divides it among the atoms, and another division would give other shares.", "caution": "Some of these results are doubtful; see the notes after them.", "zero_of_the_shifts": "The blank only adds HfO₂ to HfO₂, which should shift nothing, yet its vacuum step lies 0.26 ± 0.05 V from that of the stack with no layer, for an unknown cause. So the zero of these shifts is unsure by about that much, and those from the blank were mostly more negative than the measured ones.", "threshold_shift_of_all_cells_V": {"mean": -0.549, "standard_error": 0.068, "cells": 128, "mean_from_the_stack_with_no_layer": -0.284}, "r2SCAN": {"vacuum_step_hafnia_less_silica_eV": -0.364, "slab_gap_eV": 3.823, "highest_filled_state_shares": {"Si": 0.0, "O": 0.95, "Hf": 0.04, "Dy": 0.0, "Pr": 0.0}, "lowest_empty_state_shares": {"Si": 0.02, "O": 0.5, "Hf": 0.12, "Dy": 0.29, "Pr": 0.07}, "threshold_shift_V": -1.549, "largest_force_left_eV_per_angstrom": 0.089, "dopants": {"Dy": {"effective_coordination_number": 5.21, "oxygen_bond_angstrom": 2.257, "share_of_its_oxygens_on_Si": 0.25, "share_of_its_oxygens_on_Hf": 0.7}, "Pr": {"effective_coordination_number": 5.24, "oxygen_bond_angstrom": 2.419, "share_of_its_oxygens_on_Si": 0.39, "share_of_its_oxygens_on_Hf": 0.56}}, "Si_O_Si_bridges": 43, "oxygens_on_one_Si": 10, "O_O_bonds": 0}, "structure_from_the_learned_potentials": {"cell_angstrom": [10.5, 10.5, 29.0], "elements": "Si Si O O O O Si Si O Si Si Si O O Si O O O O O Si Si Si O Si Si O O Si Si O Si O O O O O Si Si O O O O O O O O O O O Si O Si O O O Si O O O Si O O O O O O O O Si Si O O O O O O O O Hf Hf O Hf Hf O O Hf O O Hf Hf O O O Hf O O O O O O O Hf O O Hf Hf Hf Hf O O Hf Hf O O O Hf Hf O O O O O O Hf O O Hf Hf O O O O Hf O O Hf O O O Hf O Hf O Dy O O Pr O O Pr O Dy O Pr O O O O Dy Pr Dy O O", "tags": "01010001011101111101010101100000111011110001101110110101101000011001101012222211222222211221121212121111111222211221222111212212121221111122111111111111111111111111", "positions_angstrom": [[0.085, 1.847, 6.1], [1.091, 8.186, 9.127], [5.733, 1.923, 8.763], [1.485, 2.465, 11.024], [9.48, 2.924, 5.469], [9.494, 8.159, 6.04], [8.336, 3.964, 6.096], [9.314, 8.029, 15.652], [6.788, 7.422, 5.811], [2.999, 3.031, 11.236], [6.876, 1.383, 9.758], [2.132, 8.997, 11.926], [6.843, 3.628, 5.522], [2.644, 4.382, 12.154], [4.853, 7.784, 11.174], [3.958, 2.192, 12.199], [4.768, 6.347, 11.812], [0.226, 7.791, 18.285], [8.656, 5.58, 5.992], [10.208, 4.381, 12.064], [0.212, 9.227, 6.392], [10.49, 3.03, 11.187], [4.4, 2.756, 8.368], [9.597, 1.873, 11.837], [8.275, 7.118, 6.472], [8.859, 7.183, 9.518], [1.487, 9.037, 10.439], [4.267, 8.167, 5.029], [3.259, 9.254, 5.779], [3.869, 7.798, 8.148], [1.657, 8.867, 5.668], [5.261, 3.991, 5.782], [8.102, 10.298, 12.155], [8.444, 5.92, 10.452], [1.039, 5.579, 14.143], [4.216, 2.88, 5.158], [7.82, 4.927, 12.822], [7.39, 9.38, 11.046], [8.992, 5.523, 11.929], [3.659, 3.269, 9.743], [1.594, 2.156, 5.551], [10.28, 0.24, 5.904], [2.362, 7.375, 8.575], [4.732, 7.906, 9.543], [3.798, 8.914, 11.825], [8.092, 7.309, 8.092], [8.352, 1.544, 9.108], [1.879, 10.25, 12.857], [7.0, 2.04, 11.268], [3.715, 9.208, 7.35], [8.115, 1.412, 12.33], [8.529, 8.541, 10.306], [5.203, 6.975, 5.708], [7.959, 1.877, 13.848], [8.313, 3.641, 7.677], [6.59, 10.304, 9.981], [0.544, 7.023, 13.545], [0.012, 2.103, 7.702], [10.462, 7.063, 9.392], [4.516, 6.73, 7.148], [3.172, 1.799, 5.828], [5.078, 5.465, 5.083], [3.427, 1.845, 7.439], [1.272, 3.139, 14.405], [9.965, 3.557, 9.76], [3.462, 0.288, 5.272], [4.916, 3.97, 7.395], [1.704, 7.593, 12.615], [9.713, 6.791, 12.65], [9.313, 2.744, 8.57], [2.106, 4.356, 13.694], [0.502, 9.185, 8.01], [0.386, 9.523, 20.098], [4.308, 4.272, 22.158], [1.831, 2.517, 23.916], [4.64, 6.022, 23.97], [9.89, 2.515, 23.97], [1.831, 6.02, 23.917], [5.675, 6.018, 20.277], [9.511, 6.114, 18.618], [3.197, 9.519, 22.443], [7.08, 9.521, 23.914], [5.785, 7.768, 23.544], [0.534, 4.264, 23.545], [4.308, 0.77, 22.159], [1.78, 7.77, 21.957], [0.533, 7.766, 23.544], [6.932, 4.116, 15.316], [2.873, 2.56, 16.687], [0.536, 0.765, 23.546], [8.448, 9.518, 22.443], [5.714, 6.667, 14.856], [5.461, 4.484, 18.12], [9.56, 0.767, 22.158], [4.08, 2.431, 18.396], [7.03, 7.766, 21.957], [2.956, 0.627, 18.32], [1.831, 9.517, 23.916], [0.431, 5.987, 20.049], [7.082, 6.021, 23.917], [3.028, 7.634, 18.28], [2.861, 9.495, 20.361], [6.815, 4.263, 19.824], [5.627, 2.538, 19.909], [9.364, 9.411, 16.52], [1.658, 7.841, 19.819], [1.517, 4.276, 19.879], [3.197, 6.022, 22.443], [5.783, 0.768, 23.545], [4.639, 9.518, 23.97], [7.078, 2.517, 23.915], [6.309, 8.536, 14.448], [9.472, 9.481, 18.646], [9.891, 6.016, 23.968], [1.78, 4.269, 21.96], [5.547, 1.129, 17.763], [8.447, 2.515, 22.444], [8.448, 6.016, 22.443], [4.637, 2.522, 23.971], [5.698, 9.552, 19.563], [2.942, 2.512, 20.187], [0.25, 7.934, 14.843], [9.558, 4.264, 22.159], [8.179, 2.581, 20.193], [3.197, 2.521, 22.443], [7.03, 0.768, 21.959], [0.27, 4.364, 17.982], [5.782, 4.27, 23.546], [9.462, 2.544, 18.462], [7.028, 4.27, 21.96], [8.224, 5.97, 20.277], [1.78, 0.771, 21.958], [9.558, 7.767, 22.156], [6.768, 7.812, 19.838], [8.209, 7.765, 18.468], [5.629, 7.294, 18.048], [6.732, 0.798, 19.765], [2.937, 4.482, 18.385], [4.309, 7.77, 22.156], [9.89, 9.516, 23.97], [1.628, 0.679, 19.857], [2.908, 6.055, 20.389], [4.248, 6.053, 18.863], [6.234, 9.258, 16.254], [3.85, 0.43, 13.509], [8.147, 9.556, 20.303], [0.412, 2.575, 19.919], [7.285, 0.857, 16.028], [9.006, 6.524, 16.317], [8.173, 4.41, 18.222], [5.484, 4.816, 13.405], [0.244, 0.73, 18.226], [1.969, 4.407, 16.444], [3.342, 10.241, 15.608], [9.089, 3.802, 14.678], [5.839, 10.374, 13.861], [9.358, 2.309, 16.422], [6.308, 8.384, 11.753], [3.372, 4.68, 14.661], [4.45, 9.437, 17.641], [1.486, 0.753, 16.158], [6.766, 5.768, 16.648], [8.22, 8.316, 14.486], [8.164, 0.772, 18.318]]}, "structure_after_r2SCAN": {"cell_angstrom": [10.5, 10.5, 29.0], "elements": "Si Si O O O O Si Si O Si Si Si O O Si O O O O O Si Si Si O Si Si O O Si Si O Si O O O O O Si Si O O O O O O O O O O O Si O Si O O O Si O O O Si O O O O O O O O Si Si O O O O O O O O Hf Hf O Hf Hf O O Hf O O Hf Hf O O O Hf O O O O O O O Hf O O Hf Hf Hf Hf O O Hf Hf O O O Hf Hf O O O O O O Hf O O Hf Hf O O O O Hf O O Hf O O O Hf O Hf O Dy O O Pr O O Pr O Dy O Pr O O O O Dy Pr Dy O O", "tags": "01010001011101111101010101100000111011110001101110110101101000011001101012222211222222211221121212121111111222211221222111212212121221111122111111111111111111111111", "positions_angstrom": [[0.085, 1.847, 6.1], [1.082, 8.174, 9.118], [5.733, 1.923, 8.763], [1.488, 2.466, 11.047], [9.48, 2.924, 5.469], [9.494, 8.159, 6.04], [8.336, 3.964, 6.096], [9.148, 8.175, 15.488], [6.788, 7.422, 5.811], [2.94, 3.196, 11.204], [6.891, 1.361, 9.721], [2.117, 9.016, 11.899], [6.843, 3.628, 5.522], [2.399, 4.557, 12.0], [4.824, 7.781, 11.13], [3.956, 2.555, 12.279], [4.712, 6.315, 11.674], [0.102, 8.011, 18.075], [8.656, 5.58, 5.992], [10.046, 4.305, 12.088], [0.212, 9.227, 6.392], [10.47, 2.988, 11.192], [4.4, 2.756, 8.368], [9.615, 1.767, 11.751], [8.275, 7.118, 6.472], [8.853, 7.163, 9.507], [1.464, 9.033, 10.419], [4.267, 8.167, 5.029], [3.259, 9.254, 5.779], [3.869, 7.798, 8.148], [1.657, 8.867, 5.668], [5.261, 3.991, 5.782], [8.071, 10.287, 12.146], [8.417, 5.852, 10.352], [0.848, 5.632, 14.106], [4.216, 2.88, 5.158], [7.689, 5.022, 12.753], [7.372, 9.361, 11.038], [8.898, 5.51, 11.856], [3.632, 3.3, 9.716], [1.594, 2.156, 5.551], [10.28, 0.24, 5.904], [2.362, 7.375, 8.575], [4.752, 7.95, 9.506], [3.773, 8.89, 11.796], [8.092, 7.309, 8.092], [8.357, 1.522, 9.058], [1.873, 10.323, 12.746], [7.015, 2.032, 11.216], [3.715, 9.208, 7.35], [8.119, 1.403, 12.28], [8.508, 8.493, 10.333], [5.203, 6.975, 5.708], [7.981, 1.967, 13.761], [8.313, 3.641, 7.677], [6.609, 10.281, 9.944], [0.426, 7.088, 13.458], [0.012, 2.103, 7.702], [10.455, 7.048, 9.372], [4.516, 6.73, 7.148], [3.172, 1.799, 5.828], [5.078, 5.465, 5.083], [3.427, 1.845, 7.439], [1.19, 3.194, 14.27], [9.975, 3.54, 9.762], [3.462, 0.288, 5.272], [4.916, 3.97, 7.395], [1.665, 7.631, 12.618], [9.659, 6.802, 12.496], [9.313, 2.744, 8.57], [1.96, 4.455, 13.57], [0.502, 9.185, 8.01], [0.252, 9.758, 19.89], [4.162, 4.519, 21.952], [1.685, 2.764, 23.71], [4.494, 6.269, 23.764], [9.744, 2.762, 23.764], [1.685, 6.266, 23.71], [5.537, 6.25, 20.103], [9.372, 6.337, 18.427], [3.051, 9.766, 22.237], [6.934, 9.767, 23.708], [5.639, 8.015, 23.338], [0.388, 4.511, 23.339], [4.162, 1.017, 21.953], [1.634, 8.017, 21.751], [0.387, 8.012, 23.338], [6.773, 4.202, 15.227], [2.795, 2.89, 16.523], [0.39, 1.012, 23.339], [8.302, 9.765, 22.236], [5.54, 6.787, 14.731], [5.315, 4.697, 17.949], [9.414, 1.013, 21.952], [3.986, 2.688, 18.226], [6.884, 8.012, 21.751], [2.845, 0.901, 18.111], [1.685, 9.764, 23.71], [0.292, 6.212, 19.847], [6.936, 6.268, 23.711], [2.906, 7.876, 18.077], [2.731, 9.736, 20.135], [6.681, 4.489, 19.643], [5.5, 2.768, 19.743], [9.164, 9.587, 16.305], [1.524, 8.078, 19.61], [1.381, 4.508, 19.688], [3.05, 6.268, 22.237], [5.637, 1.015, 23.339], [4.493, 9.765, 23.763], [6.932, 2.764, 23.708], [6.14, 8.655, 14.294], [9.344, 9.708, 18.442], [9.745, 6.263, 23.761], [1.634, 4.515, 21.754], [5.447, 1.377, 17.573], [8.301, 2.762, 22.238], [8.301, 6.263, 22.236], [4.491, 2.768, 23.765], [5.564, 9.789, 19.358], [2.812, 2.764, 19.989], [0.087, 8.048, 14.7], [9.412, 4.511, 21.953], [8.048, 2.808, 19.994], [3.051, 2.767, 22.236], [6.884, 1.014, 21.752], [0.146, 4.576, 17.774], [5.636, 4.516, 23.34], [9.336, 2.762, 18.281], [6.881, 4.517, 21.754], [8.081, 6.204, 20.069], [1.634, 1.017, 21.752], [9.412, 8.014, 21.949], [6.639, 8.05, 19.634], [8.09, 7.998, 18.277], [5.522, 7.508, 17.871], [6.605, 1.022, 19.57], [2.81, 4.75, 18.223], [4.163, 8.017, 21.95], [9.744, 9.763, 23.763], [1.513, 0.91, 19.648], [2.765, 6.317, 20.191], [4.126, 6.304, 18.695], [6.09, 9.418, 16.077], [3.777, 0.623, 13.406], [8.011, 9.797, 20.095], [0.283, 2.801, 19.716], [7.168, 1.013, 15.87], [8.867, 6.671, 16.172], [8.041, 4.621, 18.036], [5.368, 4.864, 13.351], [0.141, 0.947, 18.016], [1.872, 4.737, 16.309], [3.28, 10.534, 15.439], [8.986, 3.968, 14.588], [5.763, 10.53, 13.696], [9.29, 2.459, 16.251], [6.262, 8.389, 11.743], [3.231, 4.846, 14.484], [4.304, 9.68, 17.45], [1.387, 1.148, 15.994], [6.625, 5.928, 16.495], [8.036, 8.348, 14.322], [8.055, 0.988, 18.13]]}, "notes_on_the_results": {"known_limit": "Where our DFT code holds a lanthanide's 4f shell in the core, it uses pslibrary's PAW files with an added f projector. That projector was set by agreement with VASP, so a repeat in VASP isn't wholly independent. "}, "run_times": ["melt and quench of 2 cells with the learned potential PET-MAD, 64 runs (164 atoms): 3,172 to 6,674 s each on 4 vCPUs (AMD EPYC, Intel Xeon).", "r²SCAN relaxation in our DFT code, 128 runs (164 atoms): 151 to 1,107 s each on 16 vCPUs (AMD EPYC, Intel Xeon).", "HSE06 single point in our DFT code, 4 runs (164 atoms): 592 to 872 s each on 16 vCPUs (AMD EPYC, Intel Xeon)."]}